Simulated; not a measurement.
{"formula": "HoNiGa4", "space_group": "Cmcm", "property": "optical response and colour of a metal", "method": {"name": "r²SCAN", "program": "our DFT code", "known_error": "In our tests on 21 metals, its reflectance near 633 nm missed the measured one by 4 percentage points in the median, but by 19 to 28 in copper, TiN and AuAl₂, and in an earlier test by 38 in VN."}, "notes": ["The spectrum is that of independent particles, without local fields or spin–orbit coupling. The free electrons' damping isn't calculated, but taken as 0.1 eV. The transitions between bands are smeared by 0.1 eV, and their lifetimes, which would smooth peaks and dips, are left out.", "A reflectance is a flat surface's at normal incidence, and the colour is that of its mirror reflection in daylight. They and ε are means over polarisations. The film is free-standing and has that mean ε, and the sunlight is AM1.5G. The sphere is far smaller than the wavelength, and a value for a range is a mean over photon energy.", "The 4f electrons of Ho are held in the core, so every transition from or to them is missing.", "The lowest plasmon is taken as the first energy at which ε₁ rises through zero with an ε₂ under 2, or under 5 if that zero is sharp. The strongest peak of energy loss can lie far higher. Over 8 eV ε₁ often grazes zero, so the plasmon can be many eV wide, and another zero could have counted. Its energy hasn't been tested against measurement.", "The remaining notes are on the crystal's structure and ground state.", "Ho is calculated as trivalent, with its 4f electrons held in the core, so their moment and levels are left out. Its PAW file is pslibrary's, regenerated with an added f projector that was set by agreement with VASP."], "structure": {"cell": {"a": 4.046, "b": 15.08, "c": 6.528}, "sites": [["Ho", "4c", 0, 0.3803, 0.25], ["Ni", "4c", 0, 0.7244, 0.25], ["Ga", "4a", 0, 0, 0], ["Ga", "4c", 0, 0.5707, 0.25], ["Ga", "8f", 0, 0.1856, 0.0519]], "relaxed_in": "r²SCAN", "starting_structure": "a measured one from the Crystallography Open Database"}, "values": {"unscreened_plasma_energy_of_free_electrons_eV": 4.85, "least_unscreened_plasma_energy_over_polarisations_eV": 3.66, "polarisation_of_plasmon_and_onset": "along a", "lowest_plasmon_eV": 14.7, "interband_onset_eV": null, "reflectance_percent": {"450 nm": 60, "550 nm": 60, "633 nm": 61, "650 nm": 62}, "permittivity_at_633_nm": {"ε1": -3.2, "ε2": 28}, "interband_ε2": {"0.5 eV": 70, "0.75 eV": 55, "1 eV": 37, "1.25 eV": 34, "1.5 eV": 32, "2 eV": 27, "3 eV": 19, "5 eV": 8.0}, "plasmonic_quality_−ε1/ε2_at_633_nm": 0.11, "colour_CIELAB": {"L*": 82, "a*": 1, "b*": 0, "C*": 1}, "sunlight_absorbed_by_an_opaque_piece_percent": 36, "daylight_through_a_10_nm_film_percent": 16, "width_of_hyperbolic_range_eV": 0.0, "absorption_of_a_small_sphere_in_water_um2_per_um3": {"400 to 700 nm": 12, "700 to 1350 nm": 4.0}, "mean_interband_ε2_from_800_to_2500_nm": 43}, "ground_state": {"method": "r²SCAN", "program": "our DFT code", "energy_above_hull_meV_per_atom": 0, "magnetic_order_without_4f_moments": "none"}, "notes_on_the_results": {"notes": ["The free electrons' plasma energy is 4.85 eV (5.6 along a, 3.7 along b and 5.0 along c). The plasmon is given for light polarised along a, where the crystal conducts best. With the transitions between bands, the lowest plasmon lies at 14.70 eV, where that polarisation's ε₁ rises through zero and ε₂, with the free electrons' part, is 0.32.", "For light polarised along a, the ε₂ of the transitions between bands is already over 1 at 0.3 eV, the lowest energy that is looked at, so no onset is given. A clear window, in which it stays under 1 just above the plasmon, is looked for only where the plasmon lies under 5 eV.", "At 633 nm, by axis, ε is −4.6 + 20i along a, 0.30 + 36i along b and −5.2 + 27i along c. Depending on the polarisation, it reflects 59% along a, 62% along b and 62% along c, a contrast of 4 points by the unrounded values.", "The absorption of a small sphere of it in water has no strong, clear peak between 0.5 and 5 eV, but rises to 65 μm² per μm³ by 5 eV. The sphere's plasmon needs ε₁ near −3.5 and a small ε₂.", "From 0.53 eV to 1.98 eV, ε₁ is negative for one polarisation and positive for another. But to count as hyperbolic it has to be larger in size than ε₂ in both, and no such range is 0.05 eV wide. Within that stretch it comes nearest at 1.20 eV, where ε is −15 + 30i along a, 9.6 + 42i along b and −7.0 + 35i along c."]}, "run_times": {"this_property": ["Our DFT code, r²SCAN single point with independent-particle optics (12 atoms, 360 k-points, 80 empty bands): 54 min on 4 vCPUs (AMD EPYC)."]}}